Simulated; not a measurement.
{"formula": "Au5Si2Bi2", "space_group": "P-1", "property": "Mössbauer parameters", "of": {"nucleus": "197Au"}, "method": {"name": "r²SCAN", "program": "dft", "known_error": "Those of linear gold(I) were 11 to 38% too small, and those of square-planar gold(III) up to 1.9 mm/s off, most of all where the measured one is near zero."}, "notes": ["Spin–orbit coupling is left out, which can move the gradients at and beside Au and Bi. In our tests it moved some heavy elements' by next to nothing, and Bi's in Bi₂Se₃ by over half.", "The line was fitted to shifts from −1.47 to +2.45 mm/s, so one outside that range may be further off."], "caution": "The crystal's structure or ground state is in some doubt; see the notes after the results.", "structure": {"cell": {"a": 3.486, "b": 7.405, "c": 8.476, "alpha": 113.85, "beta": 100.89, "gamma": 90.99}, "sites": [["Au", "1a", 0, 0, 0], ["Au", "2i", 0.0646, 0.699, 0.1188], ["Au", "2i", 0.24, 0.7821, 0.481], ["Si", "2i", 0.1591, 0.0515, 0.3125], ["Bi", "2i", 0.4044, 0.5737, 0.7727]], "relaxed_in": "r²SCAN", "starting_structure": "a calculated one from the Alexandria database"}, "values": {"sites": {"Au1": {"isomer_shift_mm_per_s": null, "quadrupole_splitting_mm_per_s": -4.12, "Vzz_1e21_V_per_m2": -36.5, "asymmetry": 0.63, "Vzz_axis": "towards a neighbouring Si"}, "Au2": {"isomer_shift_mm_per_s": null, "quadrupole_splitting_mm_per_s": 2.66, "Vzz_1e21_V_per_m2": 23.3, "asymmetry": 0.68, "Vzz_axis": "along a"}, "Au3": {"isomer_shift_mm_per_s": null, "quadrupole_splitting_mm_per_s": -2.29, "Vzz_1e21_V_per_m2": -21.4, "asymmetry": 0.21, "Vzz_axis": "at 49° to its shortest bond (to Si)"}}}, "ground_state": {"method": "r²SCAN", "program": "dft", "energy_above_hull_meV_per_atom": 92, "magnetic_order": "none"}, "notes_on_the_results": {"notes": ["The parameters are for atoms at rest. Velocities are for the γ ray of 77.3 keV. The splitting has the sign of eQVzz, for the ground level's tabulated quadrupole moment Q of +547 mb (Stone, IAEA, INDC(NDS)-0833, 2021). A site's number counts its element's sites in the structure's order.", "At Au1 the isomer shift comes out as +3.11 mm/s.", "At Au2 the isomer shift comes out as +2.10 mm/s.", "At Au3 the isomer shift comes out as +4.38 mm/s.", "By Löwdin's projections in the DFT code, Au1's d orbitals hold 9.66 electrons, and dxy + dx²−y² − (dxz + dyz)/2 − dz² is +0.15, with z along the axis of Vzz; Au2's d orbitals hold 9.67 electrons, and dxy + dx²−y² − (dxz + dyz)/2 − dz² is −0.09, with z along the axis of Vzz; Au3's d orbitals hold 9.57 electrons, and dxy + dx²−y² − (dxz + dyz)/2 − dz² is +0.06, with z along the axis of Vzz. These counts move charge from anions to cations, so they compare only between sites with like neighbours, and to about 0.03 electron. A positive imbalance makes Vzz more positive, but uneven p orbitals, which aren't counted, often outweigh it.", "The isomer shift is against a source in Pt, from the density at the nucleus by a straight line that is fitted to the measured shifts of 12 sites. It misses those by nearly a fifth of their range, so the shift isn't given as a value.", "The remaining notes are on the crystal's structure and ground state.", "Started from a learned potential's guess instead, DFT relaxes the crystal into another form, with space group P-1 and 22.38 Å³ per atom, which is 17 meV per atom lower, and which the energy above the hull doesn't count."]}, "run_times": {"this_property": ["r²SCAN single point with electric field gradients (9 atoms, 2,300 k-points): 2.9 min on 16 vCPUs (Intel Xeon).", "r²SCAN single point with electric field gradients on a coarser k-mesh as a check (9 atoms, 1,008 k-points): 83 s on 16 vCPUs (Intel Xeon).", "r²SCAN single point (9 atoms, 504 k-points): 24 s on 16 vCPUs (AMD EPYC).", "Together these used 75 vCPU-minutes."]}}